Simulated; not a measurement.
{"formula": "IrPd3Pt12", "space_group": "P4/mmm", "property": "optical response and colour of a metal", "method": {"name": "r²SCAN", "program": "dft", "known_error": "In our tests on 21 metals, its reflectance near 633 nm missed the measured one by 4 percentage points in the median, but by 19 to 28 in copper, TiN and AuAl₂, and in an earlier test by 38 in VN."}, "notes": ["The spectrum is that of independent particles, without local fields or spin–orbit coupling. The free electrons' damping isn't calculated, but taken as 0.1 eV. The transitions between bands are smeared by 0.1 eV, and their lifetimes, which would smooth peaks and dips, are left out.", "A reflectance is a flat surface's at normal incidence, and the colour is that of its mirror reflection in daylight. They and ε are means over polarisations. The film is free-standing and has that mean ε, and the sunlight is AM1.5G. The sphere is far smaller than the wavelength, and a value for a range is a mean over photon energy.", "The lowest plasmon is taken as the first energy at which ε₁ rises through zero with an ε₂ under 2, or under 5 if that zero is sharp."], "values": {"unscreened_plasma_energy_of_free_electrons_eV": 5.21, "least_unscreened_plasma_energy_over_polarisations_eV": 4.43, "polarisation_of_plasmon_and_onset": "across c", "lowest_plasmon_eV": null, "interband_onset_eV": null, "reflectance_percent": {"450 nm": 73, "550 nm": 77, "633 nm": 79, "650 nm": 79}, "permittivity_at_633_nm": {"ε1": -26, "ε2": 22}, "interband_ε2": {"0.5 eV": 188, "0.75 eV": 81, "1 eV": 53, "1.25 eV": 40, "1.5 eV": 31, "2 eV": 21, "3 eV": 11, "5 eV": 4.4}, "plasmonic_quality_−ε1/ε2_at_633_nm": 1.2, "colour_CIELAB": {"L*": 90, "a*": 0, "b*": 4, "C*": 4}, "sunlight_absorbed_by_an_opaque_piece_percent": 19, "daylight_through_a_10_nm_film_percent": 17, "width_of_hyperbolic_range_eV": 0.0, "absorption_of_a_small_sphere_in_water_um2_per_um3": {"400 to 700 nm": 10, "700 to 1350 nm": 1.8}, "mean_interband_ε2_from_800_to_2500_nm": 66}, "structure": {"cell": {"a": 3.926, "c": 15.697}, "sites": [["Ir", "1a", 0, 0, 0], ["Pd", "1b", 0, 0, 0.5], ["Pd", "2g", 0, 0, 0.2476], ["Pt", "1c", 0.5, 0.5, 0], ["Pt", "1d", 0.5, 0.5, 0.5], ["Pt", "2h", 0.5, 0.5, 0.2501], ["Pt", "4i", 0, 0.5, 0.1231], ["Pt", "4i", 0, 0.5, 0.3745]], "relaxed_in": "r²SCAN", "starting_structure": "a calculated one from the Alexandria database"}, "ground_state": {"method": "r²SCAN", "program": "dft", "energy_above_hull_meV_per_atom": 21, "magnetic_order": "none"}, "notes_on_the_results": {"notes": ["The free electrons' plasma energy is 5.21 eV (5.6 across c and 4.4 along c). The plasmon is given for light polarised across c, where the crystal conducts best. That polarisation's ε₁ first rises through zero at 6.45 eV, but with an ε₂ of 3.3 that is too damped to count as a plasmon. With such a loss a zero counts only if its width is under a fifth of its energy, and this one's width is 3.78 eV. That polarisation has no plasmon up to 24 eV.", "For light polarised across c, the ε₂ of the transitions between bands is already over 1 at 0.3 eV, the lowest energy that is looked at, so no onset is given.", "The absorption of a small sphere of it in water has no strong, clear peak between 0.5 and 5 eV, but rises to 121 μm² per μm³ by 5 eV. The sphere's plasmon needs ε₁ near −3.5 and a small ε₂."]}, "run_times": {"this_property": ["r²SCAN single point with independent-particle optics (16 atoms, 256 k-points, 128-point k-mesh for the optics, 301 bands, k·p interpolation between the k-points): 7.4 min on 4 vCPUs (Intel Xeon)."]}}